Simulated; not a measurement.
{"formula": "Na2NiRhF8", "space_group": "Cmmm", "property": "orbital make-up of the electronic states", "method": {"name": "r²SCAN+U (U = 2.4 eV on Ni), with Löwdin's projections of the states", "program": "our DFT code", "known_error": "In our tests on eleven compounds of Cr to Ni, VASP's U, which acts on other orbitals than our DFT code's, gave the d states 1 to 9 points more of the valence edge, in one made the lowest empty state another band's, and moved the d states' centre up by up to 0.4 eV and the anion's p down by up to 0.6 in the five where those were compared, while another choice of orbitals often changes a share by 10 to 60% of itself."}, "notes": ["Our DFT code projects the states on free atoms' orbitals, made orthogonal by Löwdin's method, and our own script averages over energy, so counts and shares are approximate.", "A shell's centre is the mean energy of the middle 80% of its filled states, over all its element's atoms, and its marks are the means around their 10% and 90% points. Its count includes its share of the bonds, so a formally empty shell has one too.", "What a shell has below the lowest energy that is counted, as in the 2s bands of N, O and F, is left out, so its count can be short.", "Energies are from the valence-band top, and states are counted down to −12 eV. A shell may have gaps between its marks, so its centre is a mean and needn't be a level. Weight in a distant band can pull a mark far out, and the centre too.", "The U lowers the filled states of the shell that it acts on and raises the empty ones, so these figures depend on its size.", "The shares of the highest filled and the lowest empty state are means over any states that are degenerate with them. Those within 0.3 eV can differ, since a flatter band nearby can outweigh that state.", "The rest of the states lies in shells that aren't named, such as most elements' outer s, or in no orbital, as between the atoms. Most metals' empty p shells aren't projected on, so their neighbours' counts and shares take in part of that weight.", "The remaining notes are on the crystal's structure and ground state.", "r²SCAN+U can choose the wrong magnetic order, or give one to a crystal that really has none."], "caution": "The crystal's structure or ground state is in some doubt; see the notes after the results.", "values": {"filled_shells": {"Ni 3d": {"electrons_per_atom": 8.1, "centre_eV": -2.18, "lower_mark_eV": -4.8, "upper_mark_eV": -0.3}, "Rh 4d": {"electrons_per_atom": 6.6, "centre_eV": -3.56, "lower_mark_eV": -6.6, "upper_mark_eV": -0.4}, "F 2p": {"electrons_per_atom": 5.6, "centre_eV": -3.46, "lower_mark_eV": -5.8, "upper_mark_eV": -1.1}}, "shares_within_0.3_eV_of_the_valence_band_top_percent": {"F 2p": 46, "Ni 3d": 30, "Rh 4d": 23, "the rest": 1}, "shares_within_0.3_eV_of_the_conduction_band_bottom_percent": {"Rh 4d": 66, "F 2p": 32, "Ni 3d": 1, "the rest": 1}, "shares_of_the_highest_filled_state_percent": {"F 2p": 55, "Ni 3d": 26, "Rh 4d": 17, "the rest": 2}, "shares_of_the_lowest_empty_state_percent": {"Rh 4d": 67, "F 2p": 31, "the rest": 2}}, "structure": {"cell": {"a": 6.859, "b": 7.176, "c": 6.385}, "sites": [["Na", "4k", 0, 0, 0.2383], ["Ni", "2b", 0.5, 0, 0], ["Rh", "2c", 0.5, 0, 0.5], ["F", "4g", 0.225, 0, 0], ["F", "4h", 0.2242, 0, 0.5], ["F", "8n", 0, 0.3231, 0.2704]], "relaxed_in": "r²SCAN+U (U = 2.4 eV on Ni)", "starting_structure": "a calculated one from the Alexandria database"}, "ground_state": {"method": "r²SCAN+U", "program": "our DFT code", "energy_above_hull_meV_per_atom": 66, "magnetic_order": "antiferromagnetic", "kind_of_order_is_decided_in_this_method": false}, "notes_on_the_results": {"notes": ["The remaining notes are on the crystal's structure and ground state.", "The magnetic order is undecided, since the lowest states are too close to rank with confidence.", "The electrons with a U may settle in several states, and this is the lowest that a search found in this cell.", "The crystal has moments on Rh, which has no U, and in our tests on such compounds so narrow a gap in r²SCAN+U was typically a seventh of HSE06's.", "The ground state leaves out spin–orbit coupling, which is strong on Rh, and can change or remove the moments, and with them the order and any gap."]}, "run_times": {"this_property": ["Our DFT code, r²SCAN+U single point with density of states (24 atoms, 100 k-points, 576-point k-mesh for the density of states, spin-polarised): 98 s on 16 vCPUs (Intel Xeon)."]}}